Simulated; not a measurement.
{"formula": "Sr5NbN4F2", "space_group": "Amm2", "property": "relaxed structure and formation energy", "method": {"name": "r²SCAN", "program": "dft", "known_error": "On compounds other than oxides and halides in our tests, it missed measured formation enthalpies by 0.06 eV per atom and volumes by 1.6% on average. Its competing phases and elements may have used any of our builds. Put on one zero, their energies agreed within 0.13 meV per atom in nine of ten, but about one magnetic run in fifty ended in another state."}, "notes": ["A learned potential took the relaxation's first steps, and DFT finished it. No distortion of lower symmetry was looked for, except any that an order of spins or orbitals brings, so the crystal may be unstable against one.", "In our tests the cohesive energies of 22 transition metals missed by 0.4 eV per atom on average, and a compound carries its elements' errors in proportion.", "A label such as Sr1 counts that element's sites, in the structure's order.", "The formation energy is relative to fcc Sr (ferromagnetic in r²SCAN, unlike the real metal; the moments lower that metal by about 8 meV per Sr atom), bcc Nb, N₂ molecules and F₂ molecules.", "Our list of phases has no other structure of this formula, so none was compared.", "Its gap is called direct or indirect in the zone of the magnetic cell, which is twice as large as the crystal's primitive cell and folds its bands.", "r²SCAN can choose the wrong magnetic order, or give one to a crystal that really has none."], "values": {"formation_energy_eV_per_atom": -1.812, "energy_above_hull_meV_per_atom": 72, "cohesive_energy_eV_per_atom": 4.84, "band_gap_eV": 0.68, "gap_is_direct": false, "least_direct_gap_eV": 1.02, "density_g_per_cm3": 4.58, "volume_Å3_per_atom": 18.88, "magnetic_order": "antiferromagnetic", "kind_of_order_is_decided_in_this_method": true, "net_moment_μB_per_formula_unit": 0.0, "dimensions_of_bonding": 3, "is_polar": true, "nearest_neighbours_Å": {"Nb–N": 1.96, "Sr–N": 2.44, "Sr–F": 2.54}, "neighbours": {"Sr1": "2 N at 2.44 Å and 4 F (2 at 2.59 and 2 at 3.30 Å)", "Sr2": "2 F at 2.54 and 2.76 Å and 3 N (1 at 2.55 and 2 at 2.59 Å) [1 more N at 3.48 Å]", "Nb": "4 N (2 at 1.96 and 2 at 1.98 Å) [NbN₄ tetrahedron]", "N1": "1 Nb at 1.96 Å and 3 Sr (1 at 2.44 and 2 at 2.55 Å)", "N2": "1 Nb at 1.98 Å and 4 Sr at 2.59 Å", "F": "6 Sr (5 at 2.54 to 2.76 and 1 at 3.30 Å)"}, "shortest_distances_of_other_pairs_Å": {"Sr–Sr": 3.37, "Sr–Nb": 3.67}, "lowest_mixture_of_other_formulas": [{"formula": "Sr5NbN5", "space_group": "Pbcm", "share_of_atoms": 0.458, "formation_energy_eV_per_atom": -1.095, "structure_is_from": "the Materials Project"}, {"formula": "SrF2", "space_group": "Fm-3m", "share_of_atoms": 0.25, "formation_energy_eV_per_atom": -4.24, "structure_is_from": "the Materials Project"}, {"formula": "Sr2NbN3", "space_group": "C2/c", "share_of_atoms": 0.25, "formation_energy_eV_per_atom": -1.292, "structure_is_from": "the Materials Project"}, {"formula": "Sr", "share_of_atoms": 0.042}], "energy_above_that_mixture_meV_per_atom": 72}, "structure": {"cell": {"a": 7.379, "b": 10.075, "c": 6.094}, "sites": [["Sr", "2a", 0, 0, 0], ["Sr", "8f", 0.2716, 0.1768, 0.4974], ["Nb", "2b", 0.5, 0, 0.0069], ["N", "4c", 0.2867, 0, 0.1982], ["N", "4e", 0.5, 0.1602, 0.8193], ["F", "4d", 0, 0.2267, 0.7985]], "relaxed_in": "r²SCAN", "before_relaxation": {"source": "a calculated one from the Alexandria database", "space_group": "Amm2", "cell": {"a": 7.45, "b": 10.196, "c": 6.139}, "sites": [["Sr", "2a", 0, 0, 0], ["Sr", "8f", 0.2732, 0.1764, 0.4935], ["Nb", "2b", 0.5, 0, 0.004], ["N", "4c", 0.2867, 0, 0.1976], ["N", "4e", 0.5, 0.1607, 0.8163], ["F", "4d", 0, 0.2242, 0.8011]]}}, "notes_on_the_results": {"notes": ["The hull is built from a list of measured and predicted phases of these elements, in the same method. Most of those were relaxed by a learned potential and then loosely by DFT, which in a few left the potential's cell as it was. Unlike the crystal, the competing phases and elements weren't searched for opposed orders of spins that no one atom holds, which could lower some of them.", "Through its 2 N and 4 F, Sr1 shares edges with 8 Sr, and corners with 8 Sr (Sr–F–Sr 99 to 175°) and 2 Nb. Through its 3 N and 2 F, Sr2 shares edges with 6 Sr, and corners with 6 Sr (Sr–N/F–Sr 89 to 164°) and 3 Nb. Through its 4 N, Nb shares corners with 14 Sr.", "Each spin is spread over several atoms or lies between them. The spin density's absolute value adds up to 0.93 μB per formula unit, and the moments within atomic spheres, without their signs, to 0.15. The state that counts as parallel spins has a net moment of 1.00 μB per formula unit."]}, "run_times": {"relaxation_and_ground_state": ["The learned potential PET-MAD, first guess at the structure, which DFT may not use (12 atoms): 15 s on 4 vCPUs (AMD EPYC).", "r²SCAN single point, 15 runs: from 9 s (12 atoms, 60 k-points, light settings) to 34 s (24 atoms, 30 k-points, spin-polarised, light settings) on 4 vCPUs (AMD EPYC), summing to 5.2 min.", "r²SCAN single point, 2 runs (spin-polarised): 13 s (24 atoms, 32 k-points, light settings) and 17 s (12 atoms, 256 k-points) on 16 vCPUs (AMD EPYC).", "r²SCAN relaxation, 3 runs (12 atoms): from 10 s (180 k-points, 3 steps) to 23 s (180 k-points, spin-polarised, 5 steps) on 16 vCPUs (AMD EPYC), summing to 46 s.", "r²SCAN single point, 23 runs (spin-polarised): from 14 s (12 atoms, 36 k-points, light settings) to 5.8 min (24 atoms, 96 k-points) on 4 vCPUs, summing to 37 min.", "r²SCAN single point with band energies, 2 runs (24 atoms, 90 k-points, spin-polarised): 4.6 min (bands at 22 k-points) and 5.8 min (bands at 88 k-points) on 4 vCPUs (Intel Xeon).", "Together these used 3.8 vCPU-hours."]}}